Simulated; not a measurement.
{"formula": "CaSbAsO6", "space_group": "P-31c", "property": "orbital make-up of the electronic states", "method": {"name": "r²SCAN, with Löwdin's projections of the states", "program": "our DFT code", "known_error": "In our tests on 61 crystals, our DFT code and VASP agreed within 0.05 eV on a centre and 1 point on a share nine times in ten, but another choice of orbitals often changes a share by 10 to 60% of itself, and typically moves a centre by 0.1 eV, or by 0.3 for an early metal's d and 0.7 for a metal's p."}, "notes": ["Our DFT code projects the states on free atoms' orbitals, made orthogonal by Löwdin's method, and our own script averages over energy, so counts and shares are approximate.", "A shell's centre is the mean energy of the middle 80% of its filled states, over all its element's atoms, and its marks are the means around their 10% and 90% points. Its count includes its share of the bonds, so a formally empty shell has one too.", "What a shell has below the lowest energy that is counted, as in the 2s bands of N, O and F, is left out, so its count can be short.", "Energies are from the valence-band top, and states are counted down to −12 eV, or −17 for Sb 5s and As 4s. A shell may have gaps between its marks, so its centre is a mean and needn't be a level. Weight in a distant band can pull a mark far out, and the centre too.", "The shares of the highest filled and the lowest empty state are means over any states that are degenerate with them. Those within 0.3 eV can differ, since a flatter band nearby can outweigh that state.", "The empty d shell of Ca is projected on for the shares, and not for the counts.", "The d shell of Ca is wide enough to take in part of the neighbours' states, so its weight in the filled states can be too high.", "These states are calculated without spin–orbit coupling, which would split Sb 5p.", "The remaining notes are on the crystal's structure and ground state.", "The gap in r²SCAN is typically 20 to 30% too narrow, by our tests."], "caution": "Some of these results are doubtful; see the notes after them.", "structure": {"cell": {"a": 5.058, "c": 10.092}, "sites": [["Ca", "2b", 0, 0, 0], ["Sb", "2c", "1/3", "2/3", 0.25], ["As", "2d", "2/3", "1/3", 0.25], ["O", "12i", 0.021, 0.3829, 0.6453]], "relaxed_in": "r²SCAN", "starting_structure": "a calculated one from the Alexandria database"}, "values": {"filled_shells": {"Sb 5s": {"electrons_per_atom": 0.7, "centre_eV": -7.55, "lower_mark_eV": -9.7, "upper_mark_eV": -6.2}, "Sb 5p": {"electrons_per_atom": 1.1, "centre_eV": -4.17, "lower_mark_eV": -5.7, "upper_mark_eV": -2.2}, "As 4s": {"electrons_per_atom": 0.7, "centre_eV": -9.0, "lower_mark_eV": -9.9, "upper_mark_eV": -7.1}, "As 4p": {"electrons_per_atom": 1.1, "centre_eV": -4.87, "lower_mark_eV": -5.6, "upper_mark_eV": -3.3}, "O 2p": {"electrons_per_atom": 5.0, "centre_eV": -2.08, "lower_mark_eV": -5.7, "upper_mark_eV": -0.3}}, "shares_within_0.3_eV_of_the_valence_band_top_percent": {"O 2p": 97, "Ca 3d": 1, "the rest": 2}, "shares_within_0.3_eV_of_the_conduction_band_bottom_percent": {"O 2p": 26, "Sb 5s": 18, "As 4s": 13, "the rest": 42}, "shares_of_the_highest_filled_state_percent": {"O 2p": 98, "Ca 3d": 1, "the rest": 1}, "shares_of_the_lowest_empty_state_percent": {"O 2p": 23, "Sb 5s": 17, "As 4s": 13, "the rest": 47}}, "ground_state": {"method": "r²SCAN", "program": "our DFT code", "energy_above_hull_meV_per_atom": 15, "magnetic_order": "none"}, "notes_on_the_results": {"notes": ["The rest of the states lies in shells that aren't named, such as most elements' outer s, or in no orbital, as between the atoms. At the conduction-band bottom it is so large that the named shells are a poor description. Most metals' empty p shells aren't projected on, so their neighbours' counts and shares take in part of that weight."]}, "run_times": {"this_property": ["Our DFT code, r²SCAN single point with density of states, 2 runs (18 atoms, 108 k-points, 1,014-point k-mesh for the density of states): 15 to 17 s each on 16 vCPUs (AMD EPYC).", "Of these, the runs added for the analysis of the shells (methods run: r²SCAN) used 4.5 vCPU-minutes.", "Of these, the runs added for the analysis of the band edges (methods run: r²SCAN) used 4.0 vCPU-minutes.", "A calculation may also rest on runs that weren't added for it."]}}